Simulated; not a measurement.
{"formula": "Zr(SO4)2", "space_group": "Pnma", "property": "band gap", "method": {"name": "HSE06, without phonons or spin–orbit coupling, but for the values that name the coupling", "program": "dft"}, "notes": ["Coordinates of k are in the reciprocal axes of the conventional cell."], "structure": {"cell": {"a": 8.628, "b": 5.472, "c": 10.974}, "sites": [["Zr", "4c", 0.2448, 0.25, 0.1038], ["S", "4c", 0.1469, 0.25, 0.4075], ["S", "4c", 0.4989, 0.25, 0.6553], ["O", "4c", 0.0693, 0.25, 0.9675], ["O", "4c", 0.1081, 0.25, 0.747], ["O", "4c", 0.2613, 0.25, 0.3081], ["O", "4c", 0.4879, 0.25, 0.1428], ["O", "8d", 0.1052, 0.5334, 0.1622], ["O", "8d", 0.1672, 0.0297, 0.4825]], "relaxed_in": "r²SCAN", "starting_structure": "a calculated one from the Materials Project"}, "values": {"band_gap_eV": 5.49, "gap_type": "indirect, but nearly direct", "valence_top_at": "Γ", "conduction_bottom_at": "zone-boundary point k = (0.5, 0, 0)", "least_direct_gap_eV": 5.51, "least_direct_gap_at": "Γ", "band_gap_with_spin_orbit_eV": 5.49}, "ground_state": {"method": "r²SCAN", "program": "dft", "energy_above_hull_meV_per_atom": 0, "band_gap_eV": 4.28, "magnetic_order": "none"}, "notes_on_the_results": {"notes": ["Spin–orbit coupling doesn't change the gap in r²SCAN on this structure, and so is taken not to change HSE06's."], "on_the_method": {"known_error": "In our tests on crystals other than halides to which it gave 4 to 6 eV, HSE06 missed 14 measured band gaps by 0.4 eV on average, nearly always too narrow, and 28 edges of absorption by as much, either way."}}, "run_times": {"this_property": ["HSE06 single point with band energies (44 atoms, 18 k-points, bands at 2 k-points): 52 s on 16 vCPUs (AMD EPYC).", "r²SCAN+SOC single point with band energies (44 atoms, 24 k-points, with a search for the band edges over many further k-points): 42 s on 16 vCPUs (AMD EPYC).", "Together these used 25 vCPU-minutes.", "Of these, the runs added for a study of the band edges with spin–orbit coupling (methods run: r²SCAN+SOC) used 11 vCPU-minutes.", "A calculation may also rest on runs that weren't added for it."]}}